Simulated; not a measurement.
{"formula": "CaNiRh2Ga4", "space_group": "R-3m", "property": "Bader charges", "method": {"name": "r²SCAN, with Bader's analysis of the density", "program": "our DFT code", "known_error": "In our tests on over 100 crystals, our DFT code's and VASP's mean charges of an element differed by 0.01 e in the median, and by about 0.3 e at most, in perchlorates, where our DFT code's match a calculation with all the electrons."}, "notes": ["Sites are numbered by element in the order of the structure's list, and are given only where an element's atoms differ by 0.05 e or more.", "A Bader charge is not an oxidation state: in a salt it's usually smaller, and in an alloy it also counts how the atoms share the space.", "Our own script averages the atoms' charges, and gives any maximum of the density on a bond between two like atoms of a non-metal or metalloid to those atoms.", "Electrons between the atoms, as in an electride, count as an atom's unless the density has a maximum there."], "structure": {"cell": {"a": 4.15, "c": 26.614}, "sites": [["Ca", "3a", 0, 0, 0], ["Ni", "3b", 0, 0, 0.5], ["Rh", "6c", 0, 0, 0.2299], ["Ga", "6c", 0, 0, 0.1343], ["Ga", "6c", 0, 0, 0.4053]], "relaxed_in": "r²SCAN", "starting_structure": "a calculated one from the Alexandria database"}, "values": {"mean_charges_e": {"Ca": 1.39, "Ni": -0.17, "Rh": -0.99, "Ga": 0.19}, "charges_of_unlike_sites_e": {"Ga1": 0.5, "Ga2": -0.12}, "mean_basin_volumes_Å3": {"Ca": 14.8, "Ni": 11.8, "Rh": 20.5, "Ga": 16.2}}, "ground_state": {"method": "r²SCAN", "program": "our DFT code", "energy_above_hull_meV_per_atom": 69, "magnetic_order": "none"}, "run_times": {"this_property": ["Our DFT code, r²SCAN single point with Bader charges (8 atoms, 722 k-points): 28 s on 4 vCPUs (AMD EPYC)."]}}